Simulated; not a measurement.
{"formula": "Ta2VO6", "space_group": "P4_2/mnm", "property": "dielectric response", "method": {"name": "r²SCAN+U (U = 1 eV on V) finite displacements for the vibrations and the Born charges, by forces and Berry phases, and HSE06 perturbation theory for the electronic permittivity, at 0 K, in its magnetic order and averaged over that order's domains", "program": "dft", "known_error": "In our tests of this method on magnetic insulators in which HSE06 gave a value, most of them with a U, the electronic permittivity was typically 5% from the measured one (12 crystals, whose mean errors reached 10%), and the static one typically 7% (15, many measured at room temperature, whose mean errors reached 21%)."}, "notes": ["Perturbation theory here doesn't take r²SCAN with spin, so the electronic permittivity is HSE06's, on the same structure.", "The indices and the reflectance, at normal incidence, hold well below the gap and above the vibrations, and the polarisability is by Clausius and Mossotti's relation. A single permittivity is a mean over directions, and the single index and the reflectance follow from the mean electronic permittivity. The principal indices are listed lowest first, and the birefringence is their spread.", "Tensors have x along a and y in the plane of a and b, and a Born tensor is that of the atom at its site's listed position, with a row for each direction of the field. An element's sites are numbered in the structure's order.", "The listed frequencies are harmonic, at Γ and transverse, with each degenerate set given once. Stability away from Γ wasn't calculated.", "The values leave out spin–orbit coupling.", "The remaining notes are on the crystal's structure and ground state.", "In our tests on oxides, the gap in r²SCAN with a U missed measured ones by 0.5 eV on average, and was about as often too wide as too narrow.", "r²SCAN+U can choose the wrong magnetic order, or give one to a crystal that really has none."], "caution": "Some of these results are doubtful; see the notes after them.", "structure": {"cell": {"a": 4.778, "c": 9.149}, "sites": [["Ta", "4e", 0, 0, 0.3306], ["V", "2a", 0, 0, 0], ["O", "4f", 0.313, 0.313, 0], ["O", "8j", 0.2951, 0.2951, 0.3233]], "relaxed_in": "r²SCAN+U (U = 1 eV on V)", "starting_structure": "a measured one from the Crystallography Open Database"}, "values": {"static_permittivity": 27.6, "electronic_permittivity": 5.55, "ionic_permittivity": 22.1, "refractive_index": 2.36, "principal_refractive_indices": [2.278, 2.278, 2.505], "birefringence": 0.227, "reflectance_below_the_gap": 0.163, "electronic_polarisability_Å3_per_formula_unit": 15.0, "static_permittivity_tensor": [[23.5, 0, 0], [0, 23.5, 0], [0, 0, 36.0]], "electronic_permittivity_tensor": [[5.19, 0, 0], [0, 5.19, 0], [0, 0, 6.28]], "born_charges_e": [{"site": "Ta", "mean": 7.58, "tensor": [[7.0, 0.88, 0], [0.88, 7.0, 0], [0, 0, 8.74]]}, {"site": "V", "mean": 1.47, "tensor": [[1.73, 0.31, 0], [0.31, 1.73, 0], [0, 0, 0.95]]}, {"site": "O1", "mean": -2.69, "tensor": [[-1.9, -0.7, 0], [-0.7, -1.9, 0], [0, 0, -4.27]]}, {"site": "O2", "mean": -2.81, "tensor": [[-2.98, -1.78, 0.85], [-1.78, -2.98, 0.85], [0.34, 0.34, -2.47]]}], "infrared_active_frequencies_cm-1": [151, 211, 240, 276, 284, 307, 311, 442, 509, 530, 581, 829], "permittivity_that_each_adds": [0.0, 6.72, 6.13, 1.57, 0.71, 0.28, 3.64, 0.02, 1.54, 0.13, 1.34, 0.0], "other_optical_frequencies_cm-1": [42, 126, 136, 189, 207, 210, 219, 237, 240, 260, 316, 397, 420, 422, 430, 447, 468, 515, 578, 604, 623, 651, 677, 685, 850], "highest_polar_longitudinal_frequency_cm-1": 829}, "ground_state": {"method": "r²SCAN+U", "program": "dft", "energy_above_hull_meV_per_atom": 0, "magnetic_order": "antiferromagnetic"}, "notes_on_the_results": {"notes": ["Of the 22.1 that the ions add to the mean permittivity, 6.72 comes from the vibration at 211 cm⁻¹ (kinetic energy 36% O, 34% V and 30% Ta), 6.13 from that at 240 cm⁻¹ (37% V, 35% O and 28% Ta) and 3.64 from that at 311 cm⁻¹ (52% V and 47% O). The polar vibrations' mean frequency, weighted by what each adds and taken over inverse squares, is 256 cm⁻¹.", "The lowest optical vibration's kinetic energy is 99% Ta, and the highest one's 99% O.", "Where the gap without exact exchange is narrow or closed, as it is here, HSE06's electronic permittivity can be far off.", "The structure's symmetry forbids piezoelectricity.", "For comparison, the crystal was relaxed again and calculated wholly in PBEsol, with a U of 2.4 eV on V. Its volume there is 0.7% smaller. That gives a mean electronic permittivity of 7.64 and a static one of 29.8, with the lowest vibration at 45 cm⁻¹. That relaxation, and any run in PBEsol with phonons or Berry phases, count in this record's times, but not in its values.", "The remaining notes are on the crystal's structure and ground state.", "Its volume ends 5% larger than in the measured structure from which it began, which is beyond the usual error.", "The lowest calculated mixture of competing phases rests on the fitted energy of V, with which that metal's compounds are usually off by 0.1 eV for each of its atoms, and seldom by over 0.3. Alloys and other metal-rich compounds of V are left out in r²SCAN+U, and one of them might lower the mixture."]}, "run_times": {"this_property": ["r²SCAN+U finite-difference Γ-point phonons with their ground state (36 atoms, 60 k-points, spin-polarised): 52 min on 16 vCPUs (AMD EPYC).", "r²SCAN+U single point with Berry-phase polarisation, 31 runs (36 atoms, 128 k-points, spin-polarised): 3.8 to 10 min each on 16 vCPUs, summing to 3.2 h.", "HSE06 single point (36 atoms, 24 k-points, spin-polarised): 12 min on 16 vCPUs (Intel Xeon).", "HSE06 DFPT permittivity and Born charges with their ground state (36 atoms, 24 k-points, spin-polarised): 56 min on 32 vCPUs (AMD EPYC).", "PBEsol+U single point (36 atoms, 24 k-points, spin-polarised): 38 s on 4 vCPUs (Intel Xeon).", "PBEsol+U single point, 2 runs (36 atoms, spin-polarised): 17 s (90 k-points) and 25 s (96 k-points) on 16 vCPUs (AMD EPYC).", "PBEsol+U relaxation (36 atoms, 54 k-points, spin-polarised, 6 steps): 4.1 min on 16 vCPUs (AMD EPYC).", "PBEsol+U single point with band energies, 2 runs (36 atoms, 90 k-points, spin-polarised): 31 s (bands at 21 k-points) and 63 s (bands at 63 k-points) on 16 vCPUs (AMD EPYC).", "PBEsol+U DFPT Γ-point phonons, permittivity and Born charges with their ground state (36 atoms, 60 k-points, 240-point k-mesh for the field's response in a reduced basis, spin-polarised): 35 min on 32 vCPUs (AMD EPYC).", "Together these used 119 vCPU-hours."]}}